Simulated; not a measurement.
{"formula": "C20H18CdN2O10", "space_group": "P-1", "property": "effective masses", "method": {"name": "r²SCAN+rVV10 without spin–orbit coupling or phonons, as the bare bands' conductivity masses, averaged over each edge's carriers at 300 K", "program": "The DFT code and BoltzTraP2 26.3.1"}, "notes": ["A carrier's mass is the harmonic mean over directions.", "The distance to the next band is the least at one k-point, among the states within 0.1 eV of the edge.", "Coordinates of k are in the reciprocal axes of the conventional cell.", "The remaining notes are on the crystal's structure and ground state.", "The gap in r²SCAN+rVV10 is typically 20 to 30% too narrow, by our tests."], "caution": "Some of these results are doubtful; see the notes after them.", "values": {"electron_mass_mₑ": 5.0, "electron_masses_by_direction_mₑ": {"at 10° from [1−10]": 2.2, "at 7° from [11−1]": 11, "at 21° from c": 18}, "electron_mass_within_layers_mₑ": 7.1, "electron_density_of_states_mass_mₑ": 4.9, "effective_density_of_conduction_states_at_300_K_per_cm3": 2.7e+20, "conduction_bottom_at": "zone-boundary point k = (0.5, 0.5, 0.5)", "distance_to_the_next_conduction_band_eV": 0.29, "hole_mass_mₑ": 4.4, "hole_masses_by_direction_mₑ": {"at 6° from the normal to the ac plane": 2.1, "at 6° from c": 5.4, "at 3° from the normal to the bc plane": 39}, "hole_mass_within_layers_mₑ": 3.0, "hole_density_of_states_mass_mₑ": 4.9, "effective_density_of_valence_states_at_300_K_per_cm3": 2.7e+20, "valence_top_at": "zone-boundary point k = (0.5, 0, 0)", "distance_to_the_next_valence_band_eV": 0.27}, "structure": {"cell": {"a": 7.815, "b": 8.058, "c": 8.281, "alpha": 84.93, "beta": 71.61, "gamma": 86.08}, "sites": [["N", "2i", 0.4489, 0.7743, 0.6341], ["H", "2i", 0.0658, 0.5992, 0.6165], ["H", "2i", 0.0991, 0.6517, 0.3964], ["H", "2i", 0.2042, 0.3175, 0.703], ["H", "2i", 0.2995, 0.1711, -0.0298], ["H", "2i", 0.3007, 1.0117, 0.0946], ["H", "2i", 0.3419, 0.5198, 0.1814], ["H", "2i", 0.3299, 0.8495, 0.6653], ["H", "2i", 0.3933, 0.6851, 0.8855], ["H", "2i", 0.4909, 0.1402, 0.6194], ["Cd", "1a", 0, 0, 0], ["C", "2i", 0.0426, 0.6076, 0.0325], ["C", "2i", 0.0533, 0.9709, 0.5983], ["C", "2i", 0.0846, 0.5481, 0.4935], ["C", "2i", 0.1283, 0.4435, 0.9842], ["C", "2i", 0.129, 0.9856, 0.4113], ["C", "2i", 0.2506, 0.4352, 0.4485], ["C", "2i", 0.2909, 0.324, 0.5723], ["C", "2i", 0.3662, 0.4355, 0.2815], ["C", "2i", 0.4447, 0.2225, 0.5291], ["C", "2i", 0.4857, 0.6743, 0.758], ["O", "2i", 0.0954, 0.7365, 0.0738], ["O", "2i", 0.1211, 0.9341, 0.717], ["O", "2i", 0.2872, 0.0486, 0.9818], ["O", "2i", 0.2821, 0.3779, 0.9632], ["O", "2i", 0.2827, 0.9681, 0.308]], "relaxed_in": "r²SCAN+rVV10", "starting_structure": "a measured one from the Crystallography Open Database"}, "ground_state": {"method": "r²SCAN+rVV10", "program": "dft", "energy_above_hull_meV_per_atom": 238, "magnetic_order": "none"}, "notes_on_the_results": {"on_the_method": {"known_error": "We have no test on bands as narrow as its electrons' and holes', whose masses depend strongly on the functional, and whose real carriers often hop as small polarons."}}, "run_times": {"this_property": ["r²SCAN+rVV10 single point with band energies, 4 runs (51 atoms, 3×3×3 k-mesh): from 18 s (bands at 61 k-points) to 53 s (bands at 320 k-points) on 16 vCPUs (AMD EPYC), summing to 2.5 min.", "BoltzTraP2, band interpolation and Boltzmann transport (51 atoms, 4 bands, 322 irreducible k-points): 4 s on 4 vCPUs (Intel Xeon).", "Together these used 40 vCPU-minutes."]}}